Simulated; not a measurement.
{"formula": "Rb2CeU2S6", "space_group": "C2/m", "property": "magnetic ground state among collinear orders", "method": {"name": "r²SCAN+rVV10", "program": "dft", "known_error": "On compounds of Ce, Yb and the actinides in our tests, it told rightly whether a magnet has a net moment or is an antiferromagnet in 29 of 41, and gave moments to 30 of 43 that have no magnetic order. Its competing phases and elements may have used any of our builds. Put on one zero, their energies agreed within 0.13 meV per atom in nine of ten, but about one magnetic run in fifty ended in another state."}, "notes": ["The moments are spins alone, and a site's is that within a sphere whose radius is about 0.4 of its atom's shortest bond.", "A label such as S1 counts that element's sites, in the structure's order.", "The values with spin–orbit coupling rest on a further run, with no atom moved and the spins started along c. All the others leave it out. A small change in Ce's spin doesn't show that the coupling matters little.", "The polarisation is averaged over about 0.1 eV.", "r²SCAN leaves the 4f electron of trivalent Ce at the Fermi level, which can make an insulator a metal. A partly filled 4f shell has several states in r²SCAN, and a calculation can end in one that is up to 0.1 eV per atom above the lowest.", "A partly filled 5f shell has several states in r²SCAN, and a calculation can end in one that is up to 0.1 eV per atom above the lowest, with another gap and another ranking of the magnetic orders.", "The moments on uranium are the spins alone, without the orbital moment, which opposes the spin and is usually as large or larger. The real moments on uranium, and their order, may be quite different, or they may vanish.", "r²SCAN+rVV10 can give a metal moments that are too large, or that the real one lacks, and can choose the wrong order.", "The moment on Ce is the spin alone, without the orbital moment, which opposes the spin and is usually larger."], "caution": "Some of these results are doubtful; see the notes after them.", "structure": {"cell": {"a": 7.133, "b": 12.469, "c": 8.038, "beta": 106.86}, "sites": [["Rb", "4g", 0, 0.1647, 0], ["Ce", "2c", 0, 0, 0.5], ["U", "4h", 0, 0.3344, 0.5], ["S", "4i", 0.2784, 0, 0.3078], ["S", "8j", 0.2331, 0.1726, 0.6898]], "relaxed_in": "r²SCAN+rVV10", "starting_structure": "a calculated one from the Alexandria database"}, "values": {"magnetic_order": "ferromagnetic", "kind_of_order_is_decided_in_this_method": false, "net_moment_μB_per_formula_unit": 6.0, "magnetisation_T": 0.2, "site_moments_μB": {"Ce": 1.02, "U": 2.26, "S1": -0.04, "S2": -0.05}, "spin_polarisation_at_fermi_level_percent": 100, "whole_band_gap_of_the_insulating_spin_eV": 3.39, "with_spin_orbit": {"sizes_of_spin_moments_μB": {"Ce": 1.01, "U": 2.12}, "net_spin_moment_μB_per_formula_unit": 5.75}, "without_it_on_the_same_k_points": {"sizes_of_spin_moments_μB": {"Ce": 1.02, "U": 2.26}, "net_spin_moment_μB_per_formula_unit": 6.0}, "list_of_orders_from_another_structure_or_filling": [{"order": "spins opposed in 1/3 of the U–U pairs at 4.13 Å, none of the Ce–Ce pairs at 8.06 Å and half of the Ce–U pairs at 4.10 Å", "energy_meV_per_magnetic_atom": -12.5}, {"order": "spins opposed in 2/3 of the U–U pairs at 4.13 Å, all of the Ce–Ce pairs at 8.06 Å and half of the Ce–U pairs at 4.10 Å", "energy_meV_per_magnetic_atom": -4.4}, {"order": "spins opposed in 2/3 of the U–U pairs at 4.13 Å, none of the Ce–Ce pairs at 8.06 Å and half of the Ce–U pairs at 4.10 Å", "energy_meV_per_magnetic_atom": -4.1}, {"order": "parallel spins", "energy_meV_per_magnetic_atom": 0}, {"order": "Ce opposed to U (spins opposed in none of the U–U pairs at 4.13 Å, none of the Ce–Ce pairs at 8.06 Å and all of the Ce–U pairs at 4.10 Å)", "energy_meV_per_magnetic_atom": 6.2}, {"order": "spins opposed in all of the U–U pairs at 4.13 Å, none of the Ce–Ce pairs at 8.06 Å and half of the Ce–U pairs at 4.10 Å", "energy_meV_per_magnetic_atom": 86}]}, "ground_state": {"method": "r²SCAN+rVV10", "program": "dft", "energy_above_hull_meV_per_atom": 22}, "notes_on_the_results": {"notes": ["By their coarse meshes of k-points, the list's energies can be several meV off.", "The runs in the list of orders had another structure, spin state or filling of the orbitals than the ground state, so their energies don't measure the coupling of its spins.", "The magnetic order is undecided, since the lowest states are too close to rank with confidence. One of them has a net moment of 4.0 μB per formula unit, and the values are for another.", "This is the lowest state found from 16 collinear starts. The list's distances and energies, per Ce or U atom, are from rougher runs with fewer k-points, on the structure to which parallel spins first relaxed. With the two compared states relaxed and with the full k-points, the best other state, with Ce opposed to U, lies 3.2 meV per Ce or U atom higher. The list leaves out further states, from +0.1 up.", "Parallel spins gain 22 meV per Ce or U atom by a distortion that changes the crystal's symmetry, to which an opposed order led, and the comparison allows for that. Much of that gain may come from another filling of the f orbitals, and not from the atoms' moves.", "A distortion to a lower symmetry strains the crystal by up to 0.4% and shifts atoms by up to 0.02 Å, which is averaged out in the structure that is given. Before that averaging, U has 6 S at 2.76 to 2.80 Å.", "It is a half-metal, with its gap in the minority spin. r²SCAN puts the filled 5f levels of uranium too high and the empty ones too low, which can close a gap, and then makes its magnetic order and spin polarisation unreliable."]}}